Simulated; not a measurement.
{"material": "amorphous Ta₂O₅", "defect": "interstitial Au", "method": "These results are calculated by density functional theory, in the hybrid HSE06 unless a key names another functional. The film is modelled by 6 periodic cells, with no surface, which were chosen from 8 for a low energy and a wide gap. First the learned potential PET-MAD-S 1.6 quenched them from the melt at about 70 K/ps, with springs to keep hot anions from pairing. r²SCAN then aged each by keeping whichever of over 100 local disturbances lowered it, and r²SCAN+rVV10 relaxed it to zero stress. Plain r²SCAN then relaxed its atoms once more. Each site is a random hollow of a cell. The film only relaxes about the defect, and isn't melted or annealed with it, so an impurity that was there during growth may be bonded otherwise. The search can move the defect by a bond or more, and to another place at each charge. Our plane-wave PAW DFT code relaxed each charge at fixed volume and spin, first in r²SCAN (500 eV) from distorted starts and from the neighbouring charges' structures, and then in HSE06 (450 eV) from the best of those, at Γ. Spin–orbit coupling and zero-point motion are left out. Charged cells have Kumagai and Oba's correction, and vertical levels that of Gake et al., both in our own code, with the film's dielectric constants from perturbation theory in r²SCAN, at Γ in one to three of its cells.", "known_error": "In our tests, mostly on vacancies, H and main-group guests in oxides and nitrides, a site's thermodynamic level in HSE06 moved by 0.05 eV in VASP at the same structures (root mean square), by 0.2 in a cell four times as large, and by 0.2 with 60% more starts, which moved a mean of six sites by 0.1. Most hardly moved, and a few by 1 eV or more. Those starts moved HSE06's vertical levels by 0.4 eV, and formation energies in both HSE06 and r²SCAN by 0.2, apart from two sites in Si₃N₄. Where we compared them, HSE06's gaps of such cells lay from about 1.5 eV under measured ones (SiO₂ and AlN) to about 1 over (Nb₂O₅), so whether a level near an edge is in a real film's gap isn't settled.", "check_against_measurements": "In HSE06, eleven vertical levels in amorphous oxides were 0.9 eV from measured absorption, photoemission and detrapping energies (root mean square), which misses our bar of 0.6, though an absorption also has the attraction that these leave out. The error in a change was 1.2 eV, against 2.1 for predicting none. HSE06's thermodynamic levels in two silicate glasses failed against redox potentials in melts: under 80% of pairs were in order, and changes were worse than predicting none. A melt compensates each charge and these cells don't, and the errors follow the defect's charge, by about 1 eV for each unit.", "definitions": "A level is the Fermi level at which two relaxed charges are equal in energy, whatever barrier lies between them. A vertical level keeps the atoms of its first charge, and has no attraction between electron and hole. Each method's edges are its own highest filled and lowest empty levels of the same cell with nothing added. They can be tail states, and they and the film's own traps can lie on the miscoordinated atoms that a fast quench leaves. U is the level at which a charge gains an electron less that at which it loses one. It is given only at sites where every carrier is on or beside the defect, and the spin on the Au changes in both steps with no bond between anions made or broken, so its mean needn't be the difference of the mean levels. A carrier counts as spread if under about half of it lies in a sphere of 15 atoms' volume. So small a cell can't hold a shallow, hydrogen-like state. A state with no unpaired electron is spin-restricted. Each method has its own state of each charge, which is the lowest that it found, except that one with a spread carrier has to be 0.7 eV lower to count, and one with a carrier trapped elsewhere 0.5 eV. Charges that weren't tried can be lower, as the film itself can trap further carriers. A bond is any contact within 0.45 Å of the covalent radii's sum that no third atom bridges at over 80°. Formation energies have the Fermi level at the method's own valence edge, and exchange atoms with fcc Au. They leave out what the glass itself gained, where undoing the defect shows a gain. If the Au held all the change, its formal valence would be the charge. An atom's spin or share is that in its Voronoi cell.", "charges_tried": ["+3", "+2", "+1", "0", "−1"], "site": "1 of 6", "place_angstrom": [1.15, 1.57, 5.33], "the_host_cells_atoms_by_number_of_bonds_in_r2scan": {"O": {"2": 53, "3": 22}, "Ta": {"5": 9, "6": 20, "7": 1}}, "structure_before_relaxing_made_from_the_r2scan_host": {"lattice_angstrom": [[11.413, -0.349, -0.217], [-0.349, 11.32, 0.13], [-0.217, 0.13, 11.125]], "positions_angstrom": {"O1": [8.39, 8.03, 9.64], "O2": [5.21, 3.06, 1.51], "O3": [7.69, 10.3, 8.72], "O4": [4.25, 1.83, 8.13], "O5": [6.27, 1.08, 4.28], "O6": [5.85, 6.81, 9.1], "O7": [4.13, 5.44, 6.31], "O8": [10.69, 1.02, 4.06], "O9": [8.63, 0.53, 6.04], "O10": [5.92, 9.08, 10.5], "O11": [3.2, 9.25, 10.87], "O12": [-0.06, 3.34, 7.17], "O13": [9.57, 10.36, 0.02], "O14": [6.86, 10.73, 1.04], "O15": [0.57, 10.47, 2.25], "O16": [1.5, 1.7, 1.94], "O17": [8.65, 8.27, 1.44], "O18": [6.28, 3.87, 9.94], "O19": [6.14, 5.51, 0.68], "O20": [3.11, 7.39, 8.04], "O21": [9.28, 5.94, 2.8], "O22": [1.87, -0.03, 10.65], "O23": [9.98, 3.54, 9.46], "O24": [7.25, 4.32, 3.04], "O25": [9.88, 3.52, 2.8], "O26": [8.43, 2.85, 4.96], "O27": [3.79, 1.83, 3.54], "O28": [4.26, 0.06, 5.82], "O29": [0.79, 9.4, 8.11], "O30": [2.76, 4.32, 2.14], "O31": [4.85, 0.27, 10.2], "O32": [7.99, 2.65, 7.74], "O33": [5.07, 8.6, 1.82], "O34": [8.62, 4.3, 0.26], "O35": [10.56, 4.83, 5.13], "O36": [10.38, 7.06, 7.51], "O37": [-0.1, 9.56, 10.89], "O38": [4.64, -0.11, 1.82], "O39": [7.36, 7.9, 7.12], "O40": [9.51, 7.58, 5.26], "O41": [2.03, 5.76, 4.74], "O42": [10.84, 8.05, 3.03], "O43": [1.51, 5.67, 7.2], "O44": [3.31, 2.27, -0.01], "O45": [3.38, 6.04, 10.67], "O46": [-0.06, 10.22, 5.11], "O47": [5.37, 9.81, 4.08], "O48": [7.79, 2.05, 1.37], "O49": [1.08, 4.5, 9.56], "O50": [0.58, 5.94, 2.25], "O51": [5.66, 3.14, 6.14], "O52": [4.26, 6.37, 3.05], "O53": [8.23, 5.36, 8.29], "O54": [10.3, 0.76, 1.53], "O55": [6.51, 0.71, 7.27], "O56": [1.75, 1.97, 8.68], "O57": [1.31, 8.18, 5.63], "O58": [0.87, 3.44, 4.14], "O59": [4.16, 7.89, 5.22], "O60": [0.0, 1.75, 10.65], "O61": [-0.08, 3.71, 1.16], "O62": [7.08, 7.5, 3.71], "O63": [2.76, 10.75, 8.67], "O64": [1.24, 7.51, 9.92], "O65": [10.34, 6.47, 0.13], "O66": [8.16, 1.45, 9.95], "O67": [2.15, 7.98, 2.87], "O68": [8.76, 9.84, 3.85], "O69": [7.89, 5.47, 5.55], "O70": [9.85, 9.88, 6.76], "O71": [5.2, 9.53, 7.87], "O72": [10.32, 0.97, 8.2], "O73": [2.59, 10.44, 4.03], "O74": [3.85, 4.58, 8.75], "O75": [2.52, 3.27, 6.22], "Ta76": [1.1, 9.34, 3.69], "Ta77": [3.37, 2.61, 1.91], "Ta78": [4.61, 0.02, 3.74], "Ta79": [1.64, 9.44, 9.86], "Ta80": [-0.04, 2.52, 2.77], "Ta81": [3.16, 1.22, 9.7], "Ta82": [8.88, 4.51, 4.22], "Ta83": [5.29, 7.96, 3.55], "Ta84": [5.01, 10.03, 0.52], "Ta85": [5.13, 5.49, 10.12], "Ta86": [-0.27, 8.85, 6.7], "Ta87": [9.63, 10.88, 5.09], "Ta88": [9.72, 8.22, -0.1], "Ta89": [4.08, 3.7, 7.03], "Ta90": [6.92, 3.82, 1.33], "Ta91": [2.92, 6.97, 6.23], "Ta92": [0.11, 2.85, 9.08], "Ta93": [0.8, 4.33, 5.88], "Ta94": [10.36, 4.92, 1.32], "Ta95": [4.39, 11.24, 7.65], "Ta96": [8.16, 3.8, 9.28], "Ta97": [2.38, 6.06, 2.94], "Ta98": [8.63, 6.63, 6.84], "Ta99": [8.56, 0.57, 0.56], "Ta100": [8.53, 0.69, 8.09], "Ta101": [6.61, 8.67, 8.83], "Ta102": [0.32, 0.05, 0.55], "Ta103": [9.0, 7.9, 3.32], "Ta104": [2.12, 6.02, 9.21], "Ta105": [7.01, 1.89, 5.72], "Au106": [1.15, 1.57, 5.33]}}, "gap_in_hse06_ev": 4.85, "gap_in_r2scan_ev": 3.75, "levels": [{"charges": "+3/+2", "above_valence_edge_in_hse06_ev": 1.88, "below_conduction_edge_in_hse06_ev": 2.97, "above_valence_edge_in_r2scan_ev": 1.19}, {"charges": "+2/+1", "above_valence_edge_in_hse06_ev": 1.36, "below_conduction_edge_in_hse06_ev": 3.5, "above_valence_edge_in_r2scan_ev": 0.63}, {"charges": "+1/0", "above_valence_edge_in_hse06_ev": 3.89, "below_conduction_edge_in_hse06_ev": 0.96, "above_valence_edge_in_r2scan_ev": 3.07}, {"charges": "0/−1", "above_valence_edge_in_hse06_ev": 3.47, "below_conduction_edge_in_hse06_ev": 1.39, "above_valence_edge_in_r2scan_ev": 2.56}, {"charges": "+3/+1", "above_valence_edge_in_hse06_ev": 1.62, "below_conduction_edge_in_hse06_ev": 3.23, "above_valence_edge_in_r2scan_ev": 0.91}, {"charges": "+1/−1", "above_valence_edge_in_hse06_ev": 3.68, "below_conduction_edge_in_hse06_ev": 1.17, "above_valence_edge_in_r2scan_ev": 2.81}], "vertical_levels": [{"from_charge": "+3", "to_charge": "+2", "above_valence_edge_in_hse06_ev": 3.49, "below_conduction_edge_in_hse06_ev": 1.37}, {"from_charge": "+2", "to_charge": "+3", "above_valence_edge_in_hse06_ev": -0.22, "below_conduction_edge_in_hse06_ev": 5.07, "notes_on_hse06": ["Here it lies within the valence band."]}, {"from_charge": "+2", "to_charge": "+1", "above_valence_edge_in_hse06_ev": 2.64, "below_conduction_edge_in_hse06_ev": 2.21}, {"from_charge": "+1", "to_charge": "+2", "above_valence_edge_in_hse06_ev": 0.19, "below_conduction_edge_in_hse06_ev": 4.67}, {"from_charge": "0", "to_charge": "+1", "above_valence_edge_in_hse06_ev": 2.32, "below_conduction_edge_in_hse06_ev": 2.54}, {"from_charge": "0", "to_charge": "−1", "above_valence_edge_in_hse06_ev": 4.57, "below_conduction_edge_in_hse06_ev": 0.28}, {"from_charge": "−1", "to_charge": "0", "above_valence_edge_in_hse06_ev": 2.3, "below_conduction_edge_in_hse06_ev": 2.55}], "u_by_charge_in_hse06_ev": {"+2": -0.53, "+1": 2.53, "0": -0.42}, "states_in_hse06": [{"charge": "+3", "unpaired_electrons": 0, "carriers": "on or beside the defect", "lowest_of_the_charges_tried_at_fermi_levels": "below 1.62 eV", "formation_energy_in_r2scan_ev": -2.1, "correction_included_in_hse06_ev": 1.45, "bonds_of_the_added_Au": "O at 1.97, O at 1.99, O at 2.01, O at 2.04 Å", "unpaired_electrons_tried_in_either_method": [0, 2], "starts": {"HSE06": 1, "r²SCAN": 17}, "largest_force_ev_per_angstrom": 0.026, "relaxed_positions_of_atoms_that_moved_over_0.15_angstrom": {"O2": [5.28, 2.99, 1.73], "O8": [11.21, 0.74, 4.52], "O13": [9.58, 10.47, 0.17], "O14": [6.83, 10.87, 1.07], "O16": [1.53, 1.75, 1.65], "O19": [5.97, 5.47, 0.71], "O25": [10.0, 3.61, 2.75], "O27": [3.5, 1.84, 3.61], "O34": [8.66, 4.55, 0.38], "O35": [10.64, 4.75, 5.02], "O37": [-0.11, 9.71, 10.85], "O44": [3.45, 2.44, -0.09], "O46": [-0.06, 9.99, 5.2], "O47": [5.1, 9.74, 4.13], "O48": [7.88, 2.18, 1.28], "O54": [10.32, 0.94, 1.63], "O58": [0.93, 3.18, 4.07], "O61": [-0.08, 3.98, 0.93], "O65": [10.45, 6.71, 0.2], "O67": [2.26, 8.04, 3.01], "O70": [9.88, 9.76, 6.87], "O73": [2.24, 10.83, 4.21], "Ta77": [3.47, 2.66, 1.81], "Ta80": [-0.03, 2.79, 2.32], "Ta86": [-0.19, 8.71, 6.76], "Ta87": [9.69, 10.8, 5.31], "Ta88": [9.67, 8.42, -0.04], "Ta94": [10.29, 5.19, 1.3], "Au106": [1.71, 1.34, 4.3]}}, {"charge": "+2", "unpaired_electrons": 1, "carriers": "on or beside the defect", "formation_energy_in_r2scan_ev": -0.92, "correction_included_in_hse06_ev": 0.87, "bonds_of_the_added_Au": "O at 2.06, O at 2.11, O at 2.24 Å", "atoms_with_most_spin": [{"atom": "Au106", "spin": 0.59}, {"atom": "O28", "spin": 0.14, "from_the_added_atom_angstrom": 2.2, "bonds": "Ta at 1.83, Au at 2.24, Ta at 2.25 Å"}], "unpaired_electrons_tried_in_either_method": [1], "starts": {"HSE06": 2, "r²SCAN": 15}, "largest_force_ev_per_angstrom": 0.025, "relaxed_positions_of_atoms_that_moved_over_0.15_angstrom": {"O2": [5.19, 3.22, 1.35], "O7": [4.01, 5.32, 6.23], "O16": [1.57, 1.84, 2.06], "O19": [6.23, 5.61, 0.62], "O27": [3.97, 1.97, 3.43], "O28": [4.21, 0.2, 5.89], "O47": [5.13, 9.76, 4.14], "O50": [0.61, 6.07, 2.18], "O58": [0.86, 3.33, 4.26], "O67": [2.24, 8.15, 3.01], "O73": [2.37, 10.91, 4.18], "O75": [2.46, 3.08, 6.26], "Ta77": [3.38, 2.76, 1.86], "Au106": [2.35, 1.28, 5.26]}}, {"charge": "+1", "unpaired_electrons": 0, "carriers": "on or beside the defect", "lowest_of_the_charges_tried_at_fermi_levels": "above 1.62 eV and below 3.68 eV", "formation_energy_in_r2scan_ev": -0.28, "correction_included_in_hse06_ev": 0.35, "bonds_of_the_added_Au": "O at 2.15, O at 2.17 Å", "unpaired_electrons_tried_in_either_method": [0, 2], "starts": {"HSE06": 1, "r²SCAN": 18}, "largest_force_ev_per_angstrom": 0.028, "relaxed_positions_of_atoms_that_moved_over_0.15_angstrom": {"O42": [10.86, 8.18, 3.25], "O46": [0.11, 10.47, 5.27], "O49": [1.19, 4.37, 9.49], "O56": [1.63, 1.63, 8.44], "Au106": [1.22, 0.53, 6.64]}}, {"charge": "0", "unpaired_electrons": 1, "carriers": "on or beside the defect", "formation_energy_in_r2scan_ev": 2.79, "bonds_of_the_added_Au": "Ta at 2.80 Å", "atoms_with_most_spin": [{"atom": "Au106", "spin": 0.52}], "unpaired_electrons_tried_in_either_method": [1], "starts": {"HSE06": 1, "r²SCAN": 17}, "largest_force_ev_per_angstrom": 0.017, "relaxed_positions_of_atoms_that_moved_over_0.15_angstrom": {"O8": [10.55, 1.05, 3.92], "Ta87": [9.73, 10.96, 5.18], "Au106": [1.05, 0.96, 6.37]}}, {"charge": "−1", "unpaired_electrons": 0, "carriers": "on or beside the defect", "lowest_of_the_charges_tried_at_fermi_levels": "above 3.68 eV", "formation_energy_in_r2scan_ev": 5.34, "correction_included_in_hse06_ev": -0.24, "bonds_of_the_added_Au": "Ta at 2.64, Ta at 2.94 Å", "unpaired_electrons_tried_in_either_method": [0], "starts": {"HSE06": 1, "r²SCAN": 13}, "largest_force_ev_per_angstrom": 0.027, "relaxed_positions_of_atoms_that_moved_over_0.15_angstrom": {"O8": [10.34, 1.14, 3.81], "O12": [-0.15, 3.58, 7.36], "O56": [1.79, 2.12, 8.72], "O68": [8.94, 9.86, 3.93], "Ta87": [9.84, 11.08, 5.18], "Ta93": [0.81, 4.17, 5.89], "Ta103": [9.01, 8.05, 3.38], "Au106": [1.03, 1.24, 6.06]}}]}